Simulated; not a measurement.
{"property": "binding of a point defect to a dislocation", "host": "SiC", "host_structure": "4H", "dislocation": "basal 90° Shockley partial", "burgers_vector": "1/3⟨1-100⟩, 1.78 Å long", "line": "⟨11-20⟩", "glide_plane": "(0001)", "core": "C core", "form": "glide set, with the single-period reconstruction, which in r²SCAN lies 0.08 eV/Å above the lowest form found", "defect": "Nb in place of Si", "series": ["Substitutes for Si, and its vacancy, at the basal 90° Shockley partial (C core; single period) in 4H-SiC, by defect", "Nb in place of Si at the dislocations of 4H-SiC, by dislocation"], "definition": "The defect's energy in the perfect crystal less that at its best place found at the core, each over the same cell without it, so that a positive value means attraction. The defect is defined by the atoms added and removed, and may take any shape. The main value has the Fermi level at the middle of each method's own gap, and on each side the charge that HSE06 makes stable there, among those found. The cores' own bands keep their filling.", "cell": "A periodic cell of 896 atoms, 12.3 Å long along the line, has two straight dislocations of opposite sign, joined by a ribbon of single Shockley stacking fault. Each lies 19 Å from the nearest other, and the cell was strained to cancel its mean stress, except along the line. The two cores are chemically unlike. One dislocation takes the defect.", "method": "Plane-wave PAW DFT in our DFT code, at 0 K, with no vibrations or spin–orbit coupling. Every run has a cutoff of 330 eV (the middle of its fade, and below the program's default for many elements) and Gaussian smearing of 0.01 eV. r²SCAN relaxed the structures, at its own lattice. The values in HSE06 and a dielectric-dependent r²SCAN hybrid (15.1% exact exchange, which is 1/ε∞ in r²SCAN) are single points on those. Each supercell's energy follows our DFT code's search for lower electronic states, magnetic ones included. The reference is a perfect supercell of 896 atoms with the same length along the line. Forces are under 0.02 eV/Å, at the k-point (¼, ¼, ¼). Charged cells have Kumagai and Oba's correction, with r²SCAN's static permittivity (a mean of 10.0), and the two cells are aligned by the potential at the atoms farthest from the cores. A charge counts only where our own test finds its carriers bound to the defect, and not spread through the cell or along a core. A carrier that only a hybrid's own relaxation would trap is missed.", "search": "At the core the learned potential PET-MAD made 56 relaxations, from unlike sites and from random leaps. At each charge of the main search another learned potential relaxed 34 starts. DFT relaxed 10 structures: the lowest of those and some sites picked for their strain or bonding, and at other charges its own lowest. The perfect crystal was searched likewise, with 6 in DFT.", "known_errors": "This kind of calculation missed its small check against measurements. In Si, r²SCAN binds neutral O 44% and neutral B 90% more strongly than measured, and neutral Au 53% more weakly, though measurements average over sites. A weaker check of sites, mostly against images of nitride alloys, passed with 9 of 10: in eight cases in GaN, AlN and diamond (four from one experiment) r²SCAN puts the solute on the observed side of the core, as its size alone would, and in GaN it picks the dislocation that gathers more Al, but not the one that gathers more Mg. Binding energies in other hosts, and the charge levels, are unchecked. In 15 repeats, a cell with 1.8 times the atoms changed r²SCAN's binding by 0.025 eV (3%) on average, and by up to 0.08 eV (20%) for a charged dopant in GaAs. In 5, a longer line changed it by 0.016 eV (1%) on average. In 29 random cases, two searches from different seeds, one twice as wide and neither with exchanges of atoms, gave main values within 0.05 eV in 25. For a vacancy and an interstitial in SiC they differed by 0.6 and 0.7 eV (19 and 66%). In 6 cases the energy at some charge differed by over 0.1 eV, so the other charges and the levels are less sure. On 67 bindings in 14 semiconductors, r²SCAN in VASP differed by 0.024 eV (2%) on average, and at most by 0.18 eV (43%), for Cu in InP. That leaves out five in which VASP ended in another spin state, and those in which it gave no value. In 58 tests of r²SCAN, PBEsol and RPBE on small cells, these settings gave forces within 0.5% of those at 600 eV with the default cores.", "charge": {"at_the_core": 0, "in_the_perfect_crystal": 1}, "binding_energy_eV": {"r²SCAN": 1.81, "HSE06": 1.5, "dielectric-dependent r²SCAN hybrid": 1.74}, "by_charge": {"+1": {"r²SCAN at the core": "4 C at 1.97–2.16 Å, 0.0 μB", "r²SCAN in the perfect crystal": "4 C at 2.02–2.04 Å, 0.0 μB", "binding_eV": {"r²SCAN": 1.46, "HSE06": 1.48}}, "0": {"r²SCAN at the core": "5 C at 1.93–2.41 Å, 1.0 μB", "r²SCAN in the perfect crystal": "4 C at 2.04–2.12 Å, 1.0 μB", "binding_eV": {"r²SCAN": 2.29, "HSE06": 2.02}}, "−1": {"r²SCAN at the core": "4 C at 1.87–2.32 Å, 0.0 μB", "r²SCAN in the perfect crystal": "4 C at 2.09–2.22 Å, 2.0 μB", "binding_eV": {"r²SCAN": 3.44, "HSE06": 3.23}}}, "charge_levels": {"about": "Transitions between the charges that count, in eV above the perfect crystal's valence edge, so with no shallow, hydrogen-like ones. HSE06 has only the charges that r²SCAN makes stable in or near its gap, at the core or in the crystal. The core's are given only within the window in which the clean core stays neutral, as judged by the clean array's bands and by opening a bond to trap two carriers.", "r²SCAN": {"crystal's_gap": 2.61, "in_the_perfect_crystal": {"+1/0": 1.78, "0/−1": 2.43}, "window": [0.51, 2.07], "at_the_core": {"+1/0": 0.96, "0/−1": 1.27}, "binding_eV_with_the_Fermi_level_at_the_window's_ends": [1.46, 3.09]}, "HSE06": {"crystal's_gap": 3.14, "in_the_perfect_crystal": {"+1/0": 2.09, "0/−1": 2.82}, "window": [0.51, 2.61], "at_the_core": {"+1/0": 1.55, "0/−1": 1.61}, "binding_eV_with_the_Fermi_level_at_the_window's_ends": [1.48, 3.02]}}, "structures_in_r²SCAN": {"about": "Of the main states. Atoms are given in Å from the guest, with z along the line, and at the core y normal to (0001). The crystal's nearest neighbours are 1.89 Å apart. A Löwdin charge depends on its basis, and suits only a comparison of the two places.", "clean_core": {"period_ang": 3.08, "in_6.16_ang_of_line": {"rings_of_3_4_5_or_7_atoms": {"5": 2, "7": 6}, "atoms_without_their_four_usual_neighbours": {"C bonded to 1 C and 3 Si": 4}}, "shortest_and_longest_bonds_ang": {"Si–C": [1.82, 1.99], "C–C": [1.72, 1.72]}, "least_and_greatest_bond_angle_deg": [96, 134]}, "at_the_core": {"ang_from_the_core's_middle": 1.5, "side": "away from the extra half-plane (stretched)", "clean_site's_Voronoi_volume_percent_over_the_crystal's": 2.1, "clean_site's_neighbours": {"C": 4}, "electron's_potential_energy_at_the_clean_site_over_the_far_atoms'_eV": -0.12, "nearest_atoms": "5 C at 1.93–2.41 Å", "ang_off_its_site": 0.27, "host_atoms_that_moved_over_0.3_bonds": 1, "Lowdin_charge_e": 1.14, "moment_added_to_the_cell_muB": 1.0, "guest's_Hirshfeld_moment_muB": 0.07, "atoms": ["Nb 0.00 0.00 0.00", "C 0.07 -0.79 1.75", "C -0.03 2.06 0.24", "C 0.76 -0.80 -1.85", "C -2.21 -0.59 0.16", "C 2.26 -0.70 0.45", "Si 0.17 -2.60 -1.38", "Si -0.98 2.60 -1.33", "Si -0.23 0.03 -3.13", "Si 1.84 2.56 0.34", "Si 0.06 -2.62 1.80", "C -0.74 -3.15 0.20", "Si 3.08 0.00 -1.03", "Si -0.49 0.06 3.23", "Si -2.98 0.10 -1.37", "Si -0.99 2.61 1.78"]}, "in_the_perfect_crystal": {"nearest_atoms": "4 C at 2.02–2.04 Å", "ang_off_its_site": 0.07, "host_atoms_that_moved_over_0.3_bonds": 0, "Lowdin_charge_e": 1.23, "moment_added_to_the_cell_muB": 0.0, "charge_correction_eV": 0.08, "atoms": ["Nb 0.00 0.00 0.00", "C 0.97 -0.60 1.67", "C 0.97 -0.60 -1.67", "C -1.93 -0.60 0.00", "C 0.00 2.04 0.00", "C 0.00 -3.04 0.00", "Si 0.91 -2.49 -1.57", "Si 0.91 -2.49 1.57", "Si -1.82 -2.49 0.00", "Si -0.01 0.07 -3.13", "Si -0.01 0.07 3.13", "Si -2.71 0.07 1.57", "Si -2.71 0.07 -1.57", "Si 2.72 0.07 1.56", "Si 2.72 0.07 -1.56", "Si -0.90 2.61 1.56", "Si -0.90 2.61 -1.56", "Si 1.81 2.61 0.00"]}}, "run_times": ["r²SCAN relaxation of the host alone in the dipole's cell, with a search for lower electronic states, in our DFT code (896 atoms): 529 s on 32 vCPUs (AMD EPYC).", "a search of a defect's sites and shapes, with the learned potential PET-MAD, 2 runs (896 atoms): 279 to 344 s each on 16 vCPUs (AMD EPYC).", "r²SCAN relaxation of the defect in the dipole's cell, with a search for lower electronic states, in our DFT code, 10 runs (896 atoms): 60 to 91 s each on one H100.", "relaxations with a learned potential, and not DFT, 6 runs (896 atoms): 8 to 13 s each on one shared H100.", "r²SCAN relaxation of the host after the guest has left, in the dipole's cell, with a search for lower electronic states, in our DFT code, 2 runs (896 atoms): 34 to 36 s each on one H100.", "HSE06 single point of the defect in the dipole's cell, with a search for lower electronic states, in our DFT code, 3 runs (896 atoms): 70 to 104 s each on one H100.", "HSE06 single point of the host alone in the dipole's cell, with a search for lower electronic states, in our DFT code (896 atoms): 61 s on one H200.", "r²SCAN relaxation of carriers that the clean core traps, in the dipole's cell, with a search for lower electronic states, in our DFT code, 2 runs (896 atoms): 3,020 to 3,118 s each on 32 vCPUs (AMD EPYC).", "dielectric-dependent r²SCAN hybrid single point of the defect in the dipole's cell, with a search for lower electronic states, in our DFT code (896 atoms): 134 s on one H100.", "dielectric-dependent r²SCAN hybrid single point of the host alone in the dipole's cell, with a search for lower electronic states, in our DFT code (896 atoms): 83 s on one H100.", "r²SCAN relaxation of the host alone in the perfect supercell, with a search for lower electronic states, in our DFT code (896 atoms): 455 s on 32 vCPUs (AMD EPYC).", "r²SCAN relaxation of the defect in the perfect supercell, with a search for lower electronic states, in our DFT code, 6 runs (896 atoms): 40 to 255 s each on one H100.", "HSE06 single point of the defect in the perfect supercell, with a search for lower electronic states, in our DFT code, 3 runs (896 atoms): 67 to 136 s each on one H100.", "HSE06 single point of the host alone in the perfect supercell, with a search for lower electronic states, in our DFT code (896 atoms): 61 s on one H200.", "dielectric-dependent r²SCAN hybrid single point of the defect in the perfect supercell, with a search for lower electronic states, in our DFT code (896 atoms): 91 s on one H100.", "dielectric-dependent r²SCAN hybrid single point of the host alone in the perfect supercell, with a search for lower electronic states, in our DFT code (896 atoms): 88 s on one H100."]}